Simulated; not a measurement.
{"formula": "BaAl4Sb2O12", "space_group": "I4/m", "property": "refractive index and optical absorption", "method": {"name": "r²SCAN by independent particles, moved to HSE06's gap, without excitons, local fields, phonons or spin–orbit coupling", "program": "dft", "known_error": "In our tests on 54 crystals with direct gaps over 1.2 eV, it missed the refractive index measured below the gap by 3% on average, while Abbe numbers were about a quarter too high, and absorption near the edge was often only half the measured."}, "notes": ["If p, d or f levels of Sb form a band edge, spin–orbit coupling mixes them, which can brighten a weak or forbidden transition, though not one that parity forbids, and can shrink the spread between polarisations.", "The remaining notes are on the crystal's structure and ground state.", "The gap in r²SCAN is typically 20 to 30% too narrow, by our tests."], "values": {"refractive_index_at_long_wavelengths": 1.79, "electronic_permittivity": 3.19, "refractive_index_at_589_nm": 1.81, "refractive_index_at_589_nm_by_polarisation": {"across c": 1.8, "along c": 1.83}, "birefringence_at_long_wavelengths": 0.029, "birefringence_at_589_nm": 0.029, "abbe_number": 58, "onset_of_direct_absorption_at_1_per_μm_eV": 5.97, "onset_above_band_gap_eV": 0.51, "onset_of_direct_absorption_at_10_per_μm_eV": 6.46, "direct_absorption_at_589_nm_per_μm": 0, "efficiency_of_an_ideal_solar_cell_0.5_μm_thick_by_direct_absorption_percent": 0.0}, "structure": {"cell": {"a": 9.88, "c": 8.784}, "sites": [["Ba", "4e", 0, 0, 0.2153], ["Al", "16i", 0.1499, 0.3341, 0.1654], ["Sb", "8h", 0.1628, 0.6495, 0], ["O", "8h", 0.1495, 0.1997, 0], ["O", "8h", 0.1582, 0.4525, 0], ["O", "16i", 0.0382, 0.6688, 0.1743], ["O", "16i", 0.1564, 0.2024, 0.3315]], "relaxed_in": "r²SCAN", "starting_structure": "a calculated one from the Materials Project"}, "ground_state": {"method": "r²SCAN", "program": "dft", "energy_above_hull_meV_per_atom": 0, "magnetic_order": "none"}, "notes_on_the_results": {"notes": ["Every transition is moved up by 1.08 eV, which makes the least direct gap 5.46 eV, as in HSE06. That is also its band gap.", "The transition across r²SCAN's least direct gap, at Γ, is forbidden or nearly so: its Kane energy 2|p|²/m is under 0.01 eV. The first transition at that point whose mean Kane energy is 1 eV or more lies 0.50 eV higher.", "Direct absorption that is under 1 per μm, but can still matter in a thick piece, begins at the least direct gap of 5.46 eV.", "Some polarisation reaches 1 per μm at 5.96 eV, and at 6.31 eV all of them do, a spread of 0.35 eV. By axis, it is first reached at 5.96 eV across c and 6.31 eV along c.", "Up to 12 eV, the mean ε₂, smoothed, has peaks of 1.9 at 7.2 eV and 4.0 at 11.4 eV.", "The onsets share the error of HSE06's gap. In our tests on crystals other than halides to which it gave 4 to 6 eV, HSE06 missed 14 measured band gaps by 0.4 eV on average, nearly always too narrow, and 28 edges of absorption by as much, either way."]}, "run_times": {"this_property": ["HSE06 single point (38 atoms, 3×3×3 k-mesh): 18 s on 16 vCPUs (AMD EPYC).", "r²SCAN single point with independent-particle optics, 2 runs (38 atoms, 45 k-points): 30 s (1 k-point for the optics, 71 empty bands) and 12 min (109 empty bands) on 4 vCPUs (AMD EPYC).", "Together these used 54 vCPU-minutes."]}}